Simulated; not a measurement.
{"formula": "Na2MgRhF8", "space_group": "Cmmm", "property": "effective masses", "method": {"name": "r²SCAN without spin–orbit coupling or phonons, as the bare bands' conductivity masses, averaged over each edge's carriers at 300 K", "program": "The DFT code and BoltzTraP2 26.3.1"}, "notes": ["A carrier's mass is the harmonic mean over directions.", "The distance to the next band is the least at one k-point, among the states within 0.1 eV of the edge.", "A density-of-states mass is that of one band with both spins which would hold as many carriers.", "The moments are held in their order, which a real crystal may have lost at 300 K. Another order, even of nearly the same energy, can halve or double a heavy mass.", "Values are capped at 50 mₑ. A heavier mass is only rough, and the interpolation's noise can make it far too light.", "Coordinates of k are in the reciprocal axes of the conventional cell.", "The remaining notes are on the crystal's structure and ground state.", "r²SCAN can choose the wrong magnetic order, or give one to a crystal that really has none."], "caution": "Some of these results are doubtful; see the notes after them.", "values": {"electron_mass_mₑ": "over 50", "electron_masses_by_direction_mₑ": {"along a": 36, "along b": 43, "along c": "over 50"}, "electron_density_of_states_mass_mₑ": 16, "effective_density_of_conduction_states_at_300_K_per_cm3": 1.6e+21, "conduction_bottom_at": "zone-boundary point k = (0, 0, 0.5)", "distance_to_the_next_conduction_band_of_its_spin_eV": 2.31, "distance_to_the_conduction_bottom_of_the_other_spin_eV": 2.03, "hole_mass_mₑ": 16, "hole_masses_by_direction_mₑ": {"along a": 13, "along b": 15, "along c": 24}, "hole_density_of_states_mass_mₑ": 8.5, "effective_density_of_valence_states_at_300_K_per_cm3": 6.2e+20, "valence_top_at": "Γ", "distance_to_the_next_valence_band_of_its_spin_eV": 0.35, "distance_to_the_valence_top_of_the_other_spin_eV": 0.34}, "structure": {"cell": {"a": 6.842, "b": 7.171, "c": 6.386}, "sites": [["Na", "4k", 0, 0, 0.2371], ["Mg", "2b", 0.5, 0, 0], ["Rh", "2c", 0.5, 0, 0.5], ["F", "4g", 0.2269, 0, 0], ["F", "4h", 0.2238, 0, 0.5], ["F", "8n", 0, 0.3237, 0.2698]], "relaxed_in": "r²SCAN", "starting_structure": "a calculated one from the Alexandria database"}, "ground_state": {"method": "r²SCAN", "program": "dft", "energy_above_hull_meV_per_atom": 72, "magnetic_order": "ferromagnetic", "kind_of_order_is_decided_in_this_method": false}, "notes_on_the_results": {"notes": ["Electrons, whose edge lies at the zone-boundary point k = (0, 0, 0.5): 36.1 mₑ along a, 42.9 along b and 120 along c, with a harmonic mean of 50. Their density-of-states mass, that of one band with both spins which would hold as many carriers as all their valleys do, is 16.0 mₑ. At the edge's own wavevector, the next band of its spin lies 2.38 eV higher. Among the states within 0.1 eV of the edge, that vertical distance falls to about 2.31 eV. The other spin's edge lies about 2.03 eV higher.", "The gap of these bands, 0.41 eV, is well under HSE06's, 2.26, so their edges may be other states than the real ones, or have other shapes.", "The remaining notes are on the crystal's structure and ground state.", "The magnetic order is undecided, since the lowest states are too close to rank with confidence.", "The gap depends on the order: in r²SCAN and on the same k-points, another state, with opposed spins and no net moment, has a gap that is 0.09 eV wider.", "Without a U, the gap in r²SCAN of a compound with moments on an open d shell can be several times too narrow.", "The ground state leaves out spin–orbit coupling, which is strong on Rh, and can change or remove the moments, and with them the order and any gap."], "on_the_method": {"known_error": "We have no test on magnets or on bands as narrow as its electrons' and holes', whose masses depend strongly on the functional, and whose real carriers often hop as small polarons."}}, "run_times": {"this_property": ["r²SCAN single point with band energies, 4 runs (12 atoms, 256 k-points, spin-polarised): from 10 s (bands at 61 k-points) to 26 s (bands at 320 k-points) on 16 vCPUs (Intel Xeon), summing to 64 s.", "BoltzTraP2, band interpolation and Boltzmann transport (12 atoms, 4 bands, 96 irreducible k-points): 5 s on 4 vCPUs (AMD EPYC).", "Together these used 17 vCPU-minutes."]}}